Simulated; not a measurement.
{"formula": "CdIn2Br2Cl2", "space_group": "C2/m", "property": "refractive index and optical absorption", "method": {"name": "r²SCAN+rVV10 by independent particles, moved to HSE06's gap, without excitons, local fields, phonons or spin–orbit coupling", "program": "dft", "known_error": "In our tests on 54 crystals with direct gaps over 1.2 eV, it missed the refractive index measured below the gap by 3% on average, while Abbe numbers were about a quarter too high, and absorption near the edge was often only half the measured."}, "notes": ["Local fields would lower the index and the absorption most for light polarised perpendicular to its layers. In our tests on four layered semiconductors, that index less the one within the layers was 0.2 to 0.6 too high, so a large birefringence may be half the real one, and a small one many times too small or of the wrong sign.", "The onsets share the error of HSE06's gap. In our tests on 31 oxides and halides of Zn, Cd, Ga, In, Ge, Sn or Sb, HSE06's gap was nearly always narrower than the measured one, by 0.55 eV on average.", "Coordinates of k are in the reciprocal axes of the conventional cell.", "The remaining notes are on the crystal's structure and ground state.", "The gap of a halide in r²SCAN+rVV10 is typically 25 to 35% too narrow, by our tests."], "structure": {"cell": {"a": 14.953, "b": 4.026, "c": 8.267, "beta": 121.36}, "sites": [["Cd", "2a", 0, 0, 0], ["In", "4i", 0.1371, 0, 0.5753], ["Br", "4i", 0.4556, 0, 0.1798], ["Cl", "4i", 0.1965, 0, 0.2832]], "relaxed_in": "r²SCAN+rVV10", "starting_structure": "a calculated one from the Alexandria database"}, "values": {"refractive_index_at_long_wavelengths": 2.18, "electronic_permittivity": 4.76, "refractive_index_at_589_nm": 2.32, "refractive_index_at_589_nm_by_polarisation": {"perpendicular to the ab plane": 2.24, "along b": 2.32, "along a": 2.39}, "birefringence_at_long_wavelengths": 0.108, "birefringence_at_589_nm": 0.148, "abbe_number": 11, "onset_of_direct_absorption_at_1_per_μm_eV": 3.12, "onset_above_band_gap_eV": 0.24, "onset_of_direct_absorption_at_10_per_μm_eV": 3.43, "direct_absorption_at_589_nm_per_μm": 0, "efficiency_of_an_ideal_solar_cell_0.5_μm_thick_by_direct_absorption_percent": 3.9}, "ground_state": {"method": "r²SCAN+rVV10", "program": "dft", "energy_above_hull_meV_per_atom": 36, "magnetic_order": "none"}, "notes_on_the_results": {"notes": ["Every transition is moved up by 0.43 eV, which makes the least direct gap 2.90 eV, as in HSE06. The band gap in HSE06 is 2.88 eV, and without phonons nothing is absorbed between the two.", "The transition across r²SCAN+rVV10's least direct gap, at a point near k = (0, 0.35, 0), is weak: its Kane energy 2|p|²/m is 0.24 eV, as a mean over polarisations. The first transition at that point whose mean Kane energy is 1 eV or more lies 0.76 eV higher.", "Some polarisation reaches 1 per μm at 2.96 eV, and at 3.41 eV all of them do, a spread of 0.45 eV. The first polarisation lies at 10° from a and the last perpendicular to the ab plane, 83° apart.", "Up to 10 eV, the mean ε₂, smoothed by 0.1 eV, has peaks of 6.6 at 4.7 eV and 6.0 at 5.5 eV.", "Sunlight (AM1.5G) offers 2.6 mA/cm² above the band gap of 2.88 eV, of which a film 500 nm thick on a mirror, with no reflection at its front, absorbs 1.6. With only the radiative loss of a perfect absorber with that gap, a film's efficiency would be 3.9%."]}, "run_times": {"this_property": ["HSE06 single point with band energies (7 atoms, 54 k-points, bands at 9 k-points): 15 s on 16 vCPUs (Intel Xeon).", "r²SCAN+rVV10 single point with independent-particle optics (7 atoms, 96 k-points, 48-point k-mesh for the optics, 75 bands, k·p interpolation between the k-points): 36 s on 4 vCPUs (Intel Xeon).", "r²SCAN+rVV10 single point with independent-particle optics (7 atoms, 96 k-points, 1 k-point for the optics, 14 empty bands): 23 s on 4 vCPUs (Intel Xeon).", "Together these used 7.9 vCPU-minutes."]}}